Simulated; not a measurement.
{"material": "amorphous Sb₄₂Se₃₅Te₂₃", "family": "infrared chalcogenide glasses", "design": {"base": "Sb", "second": "Se", "second_percent": 35, "third": "Te", "third_percent": 23, "fourth": null, "fourth_percent": 0}, "nominal_atomic_percent": {"Sb": 42.0, "Se": 35.0, "Te": 23.0}, "method": "A learned potential (a NEP) cooled 6 melts of about 100 atoms (starting temperature 1200 K) at 0.7 to 2.1 K/ps, under 0.3 GPa, and another, PET-MAD, annealed them. r²SCAN+rVV10 then relaxed each glass's atoms and volume at 0 K. The melts were cooled under a load, which was chosen to bring six trial glasses near their measured densities. So fast a quench leaves more disorder than a real glass has, and the composition may really crystallise or unmix. VASP then calculated the cells in r²SCAN+rVV10 at one k-point, without spin. A cell counts as relaxed if no force is over 0.15 eV/Å. A learned potential proposes how the ions follow a strain or a field, and directions in which it slides are pinned. That can leave one cell's modulus a fifth too high. The moduli are Voigt's averages, an upper bound. Neighbours are counted within 0.4 Å of the sum of their covalent radii but not across four-membered rings, and their means are over the atoms. The mean bond length averages each kind of bond's median. The formation energy is from the elements' crystals and molecules, whose runs had their own cutoff and k-meshes, with no correction. The electrons' responses are plain r²SCAN's. The spectrum is of independent electrons on a finer mesh, with the empty bands raised by HSE06's shift. Tauc's line is fitted where α is 100,000 to 400,000 per cm. The index is at 1550 nm, from that spectrum alone. The index leaves out the defects' absorption, below the Tauc gap or under 0.25 eV in r²SCAN. A nearly gapless cell's index can be a fifth from the others'.", "check_against_measurements": {"summary": "Against measurements on chalcogenide films and glasses, this method's mean error, and its root-mean-square error in a change, were: density 3% low and 4% (32 cases, and 1 with no value); Young's modulus 14% low and 20% (32 cases); index 7% high and 11% (18 cases); dielectric constant κ 4% high and 24% (8 cases, and 2 with no value); Tauc gap 22% low and 29% (27 cases). Over amorphous materials of all sorts, they were 1% high and 2% for 50 bond lengths, and 1% high and 13% for 53 coordination numbers. Between like materials the Tauc gap did no better than predicting no change. There were too few cases to judge dielectric constant κ. No formation energy or thermal conductivity was compared.", "properties": {"density": {"bar": "met", "least_change_taken_as_resolved": "10%"}, "Young's modulus": {"bar": "missed, with an error in a change of 20%, against a bar of 13% and 44% for predicting no change", "least_change_taken_as_resolved": "22%"}, "refractive index": {"bar": "missed, with an error in a change of 11%, against a bar of 3.5% and 22% for predicting no change", "least_change_taken_as_resolved": "13%"}, "mean bond length": {"bar": "missed, with an error in a change of 2.7% among films, against a bar of 2% and 22% for predicting no change", "least_change_taken_as_resolved": "4%"}, "mean coordination number": {"bar": "missed, with an error in a change of 13% (15% among films), against a bar of 10% and 69% for predicting no change", "least_change_taken_as_resolved": "17%"}}, "failed": {"Tauc gap, between like materials": "an error in a change of 29%, against a bar of 9% and 24% for predicting no change"}}, "remarks": ["Tauc's line is fitted to the cells' mean r²SCAN spectrum of independent electrons, raised by that much, where α is 100,000 to 400,000 cm⁻¹."], "caution": "Some of these results are doubtful; see the notes after them.", "density_g_per_cm3": {"mean": 5.523, "standard_error": 0.026, "cells": 6}, "youngs_modulus_gpa": {"mean": 20.832, "standard_error": 0.802, "cells": 6}, "refractive_index": {"mean": 4.183, "standard_error": 0.106, "cells": 4}, "static_dielectric_constant": {"mean": 37.89, "standard_error": 0.72, "cells": 2}, "tauc_gap_ev": {"mean": 0.909, "standard_error": 0.061, "cells": 4}, "mean_coordination": {"mean": 2.593, "standard_error": 0.028, "cells": 6}, "mean_bond_length_angstrom": {"mean": 2.756, "standard_error": 0.002, "cells": 6}, "formation_energy_ev_per_atom": {"mean": -0.11, "standard_error": 0.003, "cells": 6}, "reuss_lower_bound_on_youngs_modulus_gpa": 18.663, "neighbours": {"Sb": {"Sb": {"number": 0.254, "median_distance_angstrom": 2.942}, "Se": {"number": 1.75, "median_distance_angstrom": 2.649}, "Te": {"number": 1.194, "median_distance_angstrom": 2.892}}, "Se": {"Sb": {"number": 2.1, "median_distance_angstrom": 2.649}}, "Te": {"Sb": {"number": 2.181, "median_distance_angstrom": 2.892}, "Te": {"number": 0.043, "median_distance_angstrom": 2.861}}}, "spectrum": {"note": "Near and below the gap it includes the defect states that so fast a quench leaves.", "photon_energy_ev": [0.4, 0.9, 1.4, 1.9, 2.4, 2.9, 3.4, 3.9], "epsilon_2": [1.377, 6.205, 5.821, 12.112, 17.331, 18.261, 16.824, 14.302]}, "notes_on_the_results": {"remarks": ["1 of the 6 melts showed Bragg peaks at first, and ended amorphous only when cooled again, faster.", "Cell 1 gave no response to a field. Its gap in r²SCAN is under 0.25 eV, which is too narrow for a finite field.", "Cell 4 gave no response to a field. The electrons didn't reach self-consistency.", "Cell 3's response to a field is kept, but is doubtful. Its gap in r²SCAN is under 0.25 eV on the spectrum's finer mesh, and defect levels often inflate such a cell's ε∞, which here is 18.0.", "Where a cell's gap on that mesh is over 0.25 eV, ε∞ is 15.8.", "HSE06's highest filled and lowest empty levels at Γ, which may be a defect's, lie 0.52, 0.71, 0.82, 0.89 eV apart in the cells. It puts the six levels on each side of the gap 0.29 eV further apart, on average, than r²SCAN does.", "The cells' own indices are 4.027, 4.176, 4.474, 4.038, and those cells' mean density is 5.536 g/cm³."]}, "run_times": ["melt and quench on a learned NEP in LAMMPS, and an anneal on PET-MAD-S 1.6, 6 runs (100 atoms): 637 to 889 s each on 4 vCPUs (Intel Xeon).", "r²SCAN+rVV10 relaxation in VASP, 6 runs (100 atoms): 502 to 2,021 s each on 16 vCPUs (AMD EPYC, Intel Xeon).", "r²SCAN response to a field in VASP, with no result, 2 runs: 144 to 7,591 s each on 16 vCPUs (AMD EPYC, Intel Xeon).", "r²SCAN+rVV10 elastic constants in VASP, 6 runs (100 atoms): 775 to 3,071 s each on 16 vCPUs (AMD EPYC, Intel Xeon).", "HSE06 levels in VASP, 4 runs (100 atoms): 216 to 308 s each on 16 vCPUs (AMD EPYC, Intel Xeon).", "r²SCAN optical spectrum in VASP, 4 runs (100 atoms): 512 to 802 s each on 16 vCPUs (AMD EPYC, Intel Xeon).", "r²SCAN response to a field in VASP, 2 runs (100 atoms): 2,462 to 5,602 s each on 16 vCPUs (Intel Xeon).", "r²SCAN+rVV10 force constants in VASP, 2 runs (100 atoms): 601 to 755 s each on 16 vCPUs (AMD EPYC, Intel Xeon)."]}